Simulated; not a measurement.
{"formula": "AlNbO4", "space_group": "Pbcn", "property": "Seebeck coefficient against doping and temperature", "of": {"carriers": "holes"}, "method": {"name": "Boltzmann equation at a constant relaxation time, on r²SCAN's bands with spin–orbit coupling", "program": "The DFT code and BoltzTraP2 26.3.1", "known_error": "In our only tests with gaps over 1 eV in r²SCAN, on three oxides and TiCoSb, whose gaps reach 2.2 eV, it fell short of all 14 measured coefficients, typically by a third. Our checks add no k-points between the lines that a note describes, so a value can occasionally be off by several times what they show, above all where many bands cross near an edge, as in a supercell."}, "notes": ["Each mass is that of one parabolic band with as many holes and the same conductivity or Seebeck coefficient.", "The values without an axis are for grains of all orientations side by side.", "While one sign of carrier conducts, the coefficient depends on how the relaxation time changes with energy, and not on its length. The second set of values has scattering in proportion to the density of states, which in doped crystals missed measurements by more, nearly always falling short, and sometimes had the wrong sign.", "Doping only moves the Fermi level in the static crystal's bands, which is crude at 10²¹ per cm³. Phonon drag and polarons are left out, and whether the crystal can be so doped or so heated isn't calculated.", "The remaining notes are on the crystal's structure and ground state.", "In a wide-gap oxide of Ti, V, Nb, Ta, Mo or W, the gap in r²SCAN is typically 0 to 15% below the measured edge of absorption, by our tests."], "caution": "Some of these results are doubtful; see the notes after them.", "structure": {"cell": {"a": 4.478, "b": 11.299, "c": 4.759}, "sites": [["Al", "4c", 0, 0.0662, 0.25], ["Nb", "4c", 0, 0.3331, 0.25], ["O", "8d", 0.2266, 0.1869, 0.0806], ["O", "8d", 0.2324, 0.0572, 0.5773]], "relaxed_in": "r²SCAN", "starting_structure": "a guess, made by putting other elements into another crystal's structure, and relaxing or resizing it with learned potentials"}, "values": {"net_doping_per_cm3": [1e+18, 1e+19, 1e+20, 1e+21], "seebeck_coefficient_microvolt_per_K": {"300 K": [632, 434, 241, 96], "600 K": [743, 544, 349, 173], "900 K": [812, 614, 417, 230]}, "seebeck_coefficient_with_scattering_by_density_of_states_microvolt_per_K": {"300 K": [577, 379, 185, 38], "600 K": [666, 468, 272, 91], "900 K": [730, 531, 334, 146]}, "seebeck_coefficient_by_axis_microvolt_per_K": {"a": {"300 K": [632, 434, 243, 112], "600 K": [753, 555, 360, 183], "900 K": [822, 623, 426, 238]}, "b": {"300 K": [604, 406, 211, 66], "600 K": [700, 502, 306, 132], "900 K": [769, 571, 374, 189]}, "c": {"300 K": [640, 442, 249, 88], "600 K": [742, 544, 348, 169], "900 K": [811, 613, 416, 228]}}, "conductivity_over_relaxation_time_1e18_per_ohm_m_s": {"300 K": [0.015, 0.15, 1.4, 12], "600 K": [0.011, 0.11, 1.1, 9.2], "900 K": [0.008, 0.08, 0.79, 7.2]}, "conductivity_over_relaxation_time_by_axis_1e18_per_ohm_m_s": {"a": {"300 K": [0.019, 0.19, 1.8, 16], "600 K": [0.015, 0.15, 1.4, 13], "900 K": [0.011, 0.11, 1.1, 10]}, "b": {"300 K": [0.0063, 0.063, 0.59, 3.2], "600 K": [0.0035, 0.035, 0.33, 2.4], "900 K": [0.0021, 0.021, 0.2, 1.7]}, "c": {"300 K": [0.019, 0.19, 1.9, 16], "600 K": [0.015, 0.15, 1.4, 12], "900 K": [0.011, 0.11, 1.1, 9.6]}}, "fermi_level_below_the_valence_band_top_eV": {"300 K": [-0.13, -0.07, 0.0, 0.1], "600 K": [-0.32, -0.2, -0.08, 0.06], "900 K": [-0.55, -0.37, -0.19, 0.0]}, "conductivity_mass_in_electron_masses": {"300 K": [1.9, 1.9, 2.0, 2.4], "600 K": [2.6, 2.6, 2.6, 3.1], "900 K": [3.5, 3.5, 3.6, 3.9]}, "seebeck_mass_in_electron_masses": {"300 K": [2.9, 2.9, 2.9, 3.4], "600 K": [3.4, 3.4, 3.5, 3.8], "900 K": [3.9, 3.9, 4.0, 4.1]}, "highest_power_factor_over_relaxation_time_1e10_W_per_m_K2_s": {"300 K": 11, "600 K": 27, "900 K": 38}, "doping_at_that_power_factor_per_cm3": {"300 K": 7e+20, "600 K": 1e+21, "900 K": 1e+21}, "seebeck_coefficient_at_that_power_factor_microvolt_per_K": {"300 K": 112, "600 K": 173, "900 K": 230}, "gap_of_these_bands_eV": 3.2}, "ground_state": {"method": "r²SCAN", "program": "dft", "energy_above_hull_meV_per_atom": 17, "magnetic_order": "none"}, "notes_on_the_results": {"notes": ["The bands have a gap of 3.20 eV, against a gap of 3.20 eV without spin–orbit coupling.", "Within 0.3 eV of their top, the valence bands have maxima at a point near k = (0.39, 0, 0) (2 valleys), at Γ (one valley, 0.10 eV lower), at the zone-boundary point k = (0, 0.5, 0) (one valley, 0.13 eV lower), at the zone-boundary point k = (0, 0, 0.5) (one valley, 0.22 eV lower) and further off at other points. Here k is in the reciprocal axes of the conventional cell. Valleys with a barrier of under 15 meV between them count as one. Where two bands cross, the interpolation can make the crossing look like a valley.", "The sums count the calculated bands' states within 1.2 eV of the band edges, with BoltzTraP2's limit on the Fermi function's argument (fd._FD_XMAX) set to 60. For the second set, our script finds the mean squared velocity at each energy in bins of 0.005 meV, on up to eight randomly shifted k-meshes.", "BoltzTraP2 interpolated the bands from 387 k-points that symmetry leaves distinct, and misses further points near the edges by about 3 meV. The crystal's lattice planes lie up to 11.3 Å apart, so each k-point near a band edge was put on a line of 12 across the zone, at right angles to those planes. As a check, the sums were repeated with lines of half as many, and with a Fourier series that is smoother from one line to the next, each time with other random shifts. That changes the given tables of Seebeck coefficients and conductivities by 4% or less, with a coefficient's size taken as at least 86 μV/K and at most 500.", "The highest power factor is sought among the dopings of 10¹⁷ to 10²¹ per cm³ that give the coefficient the carriers' own sign, and leave the Fermi level within 0.5 eV of the gap. At 600 and 900 K it is still rising at one of those limits.", "The remaining notes are on the crystal's structure and ground state.", "The crystal lies 17 meV per atom above another structure of this formula, one from the Materials Project in space group C2/m."]}, "run_times": {"this_property": ["r²SCAN+SOC single point with band energies, 3 runs (24 atoms, 40 k-points): from 22 s (bands at 40 k-points) to 44 s (bands at 131 k-points) on 16 vCPUs (AMD EPYC), summing to 89 s.", "r²SCAN+SOC single point with band energies (24 atoms, 40 k-points, bands at 219 k-points): 3.3 min on 16 vCPUs (Intel Xeon).", "BoltzTraP2, band interpolation and Boltzmann transport, 3 runs (24 atoms, 21 bands): from 19 s to 23 s (both of those: 387 irreducible k-points) on 4 vCPUs (AMD EPYC), summing to 62 s.", "BoltzTraP2, band interpolation and search for valleys (24 atoms, 21 bands, 174 irreducible k-points): 4 s on 4 vCPUs (AMD EPYC).", "Together these used 81 vCPU-minutes."]}}